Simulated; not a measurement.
{"property": "capture of carriers at a defect's level", "host": "β-Si₃N₄", "formula": "Si3N4", "space_group": "P6_3/m", "defect": "Si on a site of N next to Si on a site of N", "symbol": "Si_N–Si_N", "level": "(0/-1)", "lies_on": "site 1 of N's 2 kinds (3 Si at a mean 1.73 Å in the crystal) and site 1 of N's 2 kinds (3 Si at a mean 1.73 Å in the crystal)", "series": ["Capture at the levels of Si_N–Si_N in β-Si₃N₄", "Capture at the (0/-1) level of Si_N in β-Si₃N₄, alone and with a neighbouring defect"], "method": "Every value is calculated by DFT, and not measured, in our plane-wave PAW DFT code. Each is under its method's name: the screened hybrid HSE06; DD-r²SCAN, which is r²SCAN with a share of 1/ε∞ = 0.248 of unscreened exact exchange; the middle-range hybrid HISS; or plain r²SCAN, whose gap is too narrow. The cell has 168 sites, on r²SCAN's lattice, with one mean-value k-point and smooth cutoffs centred on 480 eV (HSE06 and HISS) and 510 eV (DD-r²SCAN and r²SCAN). Each charge's start came from a search of many sites, shapes and spins in r²SCAN and HSE06, on an earlier build. HSE06 relaxed those starts. To find two states that a downhill path joins, one charge's structure is then given the other charge and relaxed. Each method relaxed both states at those spins, and followed each along the line through the minima, with closed shells kept unpolarised. Lower electronic states were searched for at both minima's structures, and not at the other points. The points take a looser SCF tolerance than the default, which moved a test's energy by under 0.2 meV. Where the carrier leaves its orbital on the defect, the difference of the two curves is extended as a straight line. Levels have Kumagai and Oba's correction (Phys. Rev. B 89, 195205), and count from that method's own band edges. The ions beyond the cell are added, as a second vibration that a point charge displaces, to the relaxation energies, Huang–Rhys factors, light, barriers and cross-sections. Cross-sections follow Alkauskas, Yan and Van de Walle (Phys. Rev. B 90, 075202), on each method's anharmonic curves. All take HSE06's electron–phonon coupling with the bands within 26 meV of the edge, uncorrected for the cell's charge, and a point charge's Sommerfeld factor at HSE06's harmonic mean mass. That analysis is by our own code. There is no spin–orbit coupling, dispersion term, vibrational entropy or narrowing of the gap by vibrations.", "lab_check": {"result": "This kind missed most of the marks that were set before it was compared with measurements. Only its levels passed. The figures are HSE06's, mostly for Si, Ge and GaN, and no gate oxide or silicon nitride was checked.", "levels": "Passed in HSE06 and DD-r²SCAN, and missed in the other two. 55 of 57 were found, and missed by 0.13 eV on average (10% of the gap), and by up to 0.67. DD-r²SCAN's missed by 0.13, HISS's by 0.18 and r²SCAN's by 0.28. Differences within a host missed by 0.14 eV, which is 90% of their mean size, though those over 0.2 eV had the right sign in 93% of pairs. The only three in oxides (Ga₂O₃ and ZnO) were all about 0.4 eV too shallow (34 to 71% of their depth). HSE06's gaps of GaN and AlN are 8% too narrow, and the other hybrids' 5 to 16% too wide. Oxides' gaps may be further off.", "relaxation_energies": "Missed. 20 were too large by 0.17 eV on average (53% of the measured mean), as an offset and not a factor, and the other hybrids' were larger still. In GaN about 0.07 eV of that comes from how the measured ones are defined. Changes within a host were good to 28%, and those over 0.1 eV had the right sign in 96% of pairs. Ten phonon energies were 37% too low, largely as they leave out the ions beyond the cell.", "light": "Missed. All 16 energies were too low, by 0.45 eV on average (17%; DD-r²SCAN's missed by 12% and HISS's by 11%) and by up to 1.3 in ZnO, though changes over 0.2 eV within a host all had the right sign. Ten widths in GaN were within 11% on average, but their order was unreliable.", "cross_sections": "Missed badly. 30 of 44 got a value. The 16 that release under three times their relaxation energy were off by a median factor of 10, and by up to 10⁵. The other 14 were off by a median factor of about 6,000, and by up to 10¹⁰ or more, nearly all too low, as were all 7 at attractive centres.", "barriers": "Missed. The cross-sections' own had a value for only 11, which missed by 0.02 eV on average, or as much as their size. Of the 16 classical barriers on the curves, 8 were under 0.1 eV, and the rest were 0.12 to 2.3 eV. So a high barrier or a small cross-section here doesn't show that the real capture is slow."}, "known_error": "A random sample, of 69 levels of 25 defects, was repeated in HSE06 in a cell about twice as large, at one k-point. In gaps over 2 eV the levels moved by 0.3% of the gap on average, the relaxation energies by 1.5% of their mean and the barriers by 5% of theirs. In narrower gaps those were 1.3%, 7% and 27%, the last mostly in a few cases. Cross-sections typically moved under twofold, but at worst by over 10⁵ (in Ge). By the later, fuller set of those repeats, about one in nine distances between the minima, and one in seven Huang–Rhys factors, moved by 10% or more. Searching 26 crossings in all coordinates changed their barriers by about 20% of their mean, and lowered 5 by over 0.1 eV. In a small cell, VASP's HSE06 repeated 172 sums of the two relaxation energies to 0.3% of their mean in the wider gaps, and to 0.5% in the narrower. In one more it ended in another electronic state, and was 55% higher. A barrier that rests on an extended curve is rough. Searching 61 defects again, with three times the random moves, found a lower state at 7 of their 183 stable charges (4%).", "definitions": "Q is the mass-weighted distance along the straight line from the higher charge's minimum (x = 0) to the lower's (x = 1). A charge's relaxation energy is its energy at the other's structure above its own minimum. Its phonon energy is from the cell's curvature along Q about that minimum, and its Huang–Rhys factor counts the phonons in its relaxation. A barrier on the curves is the least classical energy at which the two states meet, with the carrier at its band's edge. Tunnelling or a crossing off the line can make a real activation energy far lower, and a repulsive centre's field adds to it. Marcus's is (released − λ)²/4λ, for the mean relaxation energy λ, where the two are within twofold. A capture is inverted if it releases more than the final charge's relaxation energy. Light's energies are vertical ones, between the level and that band's edge. They're given where they lie in the gap and both charges keep the carrier on the defect, and don't show that it glows. A width is at half height, for a Gaussian. It takes one vibration along the line for all those in the cell, and so is narrower than they would give wherever soft and stiff ones both take part. A cross-section is for direct capture by many phonons alone, into one final structure, and is the coefficient over √(3kT/m), with the density-of-states mass. It leaves out capture through excited or hydrogen-like states, other vibrations, Auger capture and light, so a real one can be far larger. The carrier is taken to be in its band, though many oxides trap holes by themselves. A host's atom between the sites, with an empty site beside it, has sometimes just swung aside by about 1 Å, with its bonds whole. A small v is a vacancy.", "notes_with_values_in_HSE06_unless_they_name_another_method": ["Some of these results are doubtful; see the notes after them."], "band_gap_eV": {"HSE06": 5.77, "DD-r²SCAN": 6.95, "HISS": 6.62, "r²SCAN": 4.99}, "level_above_valence_band_eV": {"HSE06": 5.38, "DD-r²SCAN": 6.02, "HISS": 6.13, "r²SCAN": 4.68}, "distance_between_the_minima_u½Å": {"HSE06": 2.6, "DD-r²SCAN": 2.56, "HISS": 2.45, "r²SCAN": 2.67}, "longest_move_of_an_atom_Å": {"HSE06": 0.4, "DD-r²SCAN": 0.39, "HISS": 0.37, "r²SCAN": 0.41}, "part_of_each_relaxation_energy_from_ions_beyond_the_cell_eV": 0.21, "states": [{"charge": 0, "net_spin_μB": 0, "structure_in_HSE06": "One Si lies 0.32 Å from a 3-fold site of N, with 4 Si at 2.17 to 2.25 Å. One Si lies 0.33 Å from a 3-fold site of N, with 4 Si at 2.17 to 2.25 Å. Those two atoms are 2.25 Å apart.", "relaxation_energy_eV": {"HSE06": 1.6, "DD-r²SCAN": 1.76, "HISS": 1.71, "r²SCAN": 1.64}, "phonon_energy_meV": {"HSE06": 42, "DD-r²SCAN": 45, "HISS": 46, "r²SCAN": 42}, "Huang_Rhys_factor": {"HSE06": 35.0, "DD-r²SCAN": 36.0, "HISS": 34.0, "r²SCAN": 36.0}}, {"charge": -1, "net_spin_μB": 1, "structure_in_HSE06": "One Si lies 0.34 Å from a 3-fold site of N, with 4 Si at 2.17 to 2.25 Å. One Si lies 0.35 Å from a 3-fold site of N, with 4 Si at 2.17 to 2.25 Å. Those two atoms are 2.25 Å apart.", "relaxation_energy_eV": {"HSE06": 0.59, "DD-r²SCAN": 0.69, "HISS": 0.6, "r²SCAN": 0.63}, "phonon_energy_meV": {"HSE06": 38, "DD-r²SCAN": 42, "HISS": 42, "r²SCAN": 38}, "Huang_Rhys_factor": {"HSE06": 12.0, "DD-r²SCAN": 13.0, "HISS": 11.0, "r²SCAN": 13.0}}], "electron_capture": {"reaction": "Si_N–Si_N(0) + e⁻ → Si_N–Si_N(-1)", "centre": "neutral", "energy_released_eV": {"HSE06": 0.38, "DD-r²SCAN": 0.93, "HISS": 0.5, "r²SCAN": 0.31}, "barrier_rests_on_an_extended_curve_in": "DD-r²SCAN and HISS", "barrier_on_the_curves_eV": {"HSE06": 0.05, "DD-r²SCAN": 0.03}, "emitted_light_eV": {"DD-r²SCAN": 0.25}, "absorbed_light_that_frees_the_carrier_eV": {"HSE06": 1.98, "DD-r²SCAN": 2.69, "HISS": 2.21, "r²SCAN": 1.95}, "doubts_on_the_cross_section": "A value over 6.0e-14 cm² passes what s-wave scattering allows at 300 K, so it only shows that the capture is very fast.", "direct_multiphonon_cross_section_at_300_K_cm²": {"HSE06": 7.8e-14, "DD-r²SCAN": 1.8e-14, "HISS": 1e-15, "r²SCAN": 2.6e-15}, "its_range_among_the_hybrids_in_decades": 1.9, "in_HSE06": {"coupling_eV_per_u½Å": 0.066, "coupling_taken_at": "Si_N–Si_N(-1)", "Sommerfeld_factor_at_300_K": 1.0, "coefficient_at_300_K_cm³_per_s": 1.1e-06, "cross_section_cm²": {"150 K": 1.2e-13, "450 K": 5.9e-14}, "its_activation_energy_near_300_K_eV": -0.02}}, "hole_capture": {"reaction": "Si_N–Si_N(-1) + h⁺ → Si_N–Si_N(0)", "centre": "attractive", "energy_released_eV": {"HSE06": 5.38, "DD-r²SCAN": 6.02, "HISS": 6.13, "r²SCAN": 4.68}, "barrier_rests_on_an_extended_curve_in": "HSE06 and DD-r²SCAN", "barrier_on_the_curves_eV": {"HSE06": "over 2.5", "DD-r²SCAN": "over 2.5", "HISS": "over 2.5"}, "emitted_light_eV": {"HSE06": 3.79, "DD-r²SCAN": 4.26, "HISS": 4.41, "r²SCAN": 3.04}, "its_width_at_0_K_eV": {"HSE06": 0.7, "DD-r²SCAN": 0.74, "HISS": 0.75, "r²SCAN": 0.7}, "absorbed_light_that_frees_the_carrier_eV": {"DD-r²SCAN": 6.7}, "doubts_on_the_cross_section": "In HSE06 the capture releases over three times its relaxation energy, where one vibration gives far too little, and other routes usually take over. The coupling is that of one of several orbitals of nearly the same energy, so the carrier's own may differ. An attractive centre often captures much faster through its hydrogen-like states.", "direct_multiphonon_cross_section_at_300_K_cm²": {"HSE06": "under 1e-24", "DD-r²SCAN": "under 1e-24", "HISS": "under 1e-24", "r²SCAN": "under 1e-24"}, "in_HSE06": {"coupling_eV_per_u½Å": 0.0072, "coupling_taken_at": "Si_N–Si_N(0)", "Sommerfeld_factor_at_300_K": 21.0}}, "agreement_between_methods": {"the_level_lies": {"in the gap's upper half": "HSE06, DD-r²SCAN, HISS and r²SCAN"}, "the_lower_barrier_on_the_curves_is": {"the electron's": "HSE06, DD-r²SCAN, HISS and r²SCAN"}, "the_electron's_capture_is": {"not inverted": "HSE06, HISS and r²SCAN", "inverted": "DD-r²SCAN"}, "the_hole's_capture_is": {"inverted": "HSE06, DD-r²SCAN, HISS and r²SCAN"}, "range_of_λ_among_the_hybrids_as_percent_of_its_mean": 11}, "atoms_in_HSE06": {"orbital_that_takes_the_carrier": "By Löwdin's projections at x = 0.5 and one k-point, which can make like atoms differ, it has 24% on Si5 (mostly p), 8% on Si10 (mostly p), 7% on N2 (mostly p), 6% on Si8 (mostly p) and 5% on N3 (mostly p), and 8% on the half of the atoms that is furthest from the defect.", "bonds_and_near_distances_that_change_most_Å_from_0_to_-1": ["Si5–N1 1.725 → 1.812", "Si10–N4 1.730 → 1.801", "Si5–N2 1.728 → 1.770", "Si8–N2 1.729 → 1.691", "N3–Si9 1.736 → 1.699", "Si5–N3 1.724 → 1.754"], "columns": "atom | place at x = 0, in Å from the defect's middle | move to x = 1, in Å | moments at x = 0 and 1, in μB", "nearest_atoms": ["Si1 | 0.00 0.00 1.12 | 0.11 -0.01 0.01 | 0.00 0.04", "Si2 | 0.00 0.00 -1.12 | 0.09 0.01 0.01 | 0.00 0.01", "Si3 | -0.21 -2.14 1.43 | -0.01 0.01 0.00 | 0.00 0.01", "Si4 | -1.75 1.26 1.43 | 0.07 -0.03 -0.01 | 0.00 0.01", "Si5 | 1.96 0.89 1.43 | 0.15 -0.08 -0.04 | 0.00 0.21", "Si6 | -1.75 1.25 -1.44 | 0.06 -0.02 0.01 | 0.00 0.00", "Si7 | -0.21 -2.14 -1.44 | 0.00 0.02 0.00 | 0.00 0.00", "Si8 | 1.96 0.89 -1.44 | 0.06 0.10 -0.04 | 0.00 0.04", "N1 | 1.54 2.56 1.44 | -0.02 -0.04 0.00 | 0.00 0.01", "N2 | 2.86 0.53 0.00 | 0.17 0.34 -0.12 | 0.00 0.12", "N3 | 2.62 0.35 2.93 | 0.05 0.12 0.09 | 0.00 0.06", "Si9 | 1.62 0.69 4.30 | 0.01 0.04 0.03 | 0.00 0.02", "Si10 | 4.20 -0.52 0.00 | -0.12 0.04 0.06 | 0.00 0.14", "N4 | 4.97 -0.10 -1.49 | 0.00 -0.06 0.02 | 0.00 0.00"]}, "curves_in_HSE06": {"columns": "x | Q in u½Å | the cell's energy in eV above its own minimum, of Si_N–Si_N(0) | of Si_N–Si_N(-1). Brackets mark a point that the curve leaves out, as one charge's electrons are changing their state there or before it, and a dash one that wasn't obtained.", "points": ["-1.31 | -3.40 | 2.599 | –", "-0.96 | -2.51 | 1.403 | –", "-0.64 | -1.66 | 0.605 | –", "-0.31 | -0.82 | 0.144 | (0.560)", "0.00 | 0.00 | 0.000 | 0.385", "0.25 | 0.65 | 0.089 | 0.330", "0.50 | 1.30 | 0.353 | 0.210", "0.75 | 1.95 | 0.788 | 0.064", "1.00 | 2.60 | 1.390 | 0.000", "1.38 | 3.60 | 2.627 | 0.194", "1.67 | 4.34 | 3.750 | 0.617", "1.99 | 5.17 | 5.201 | 1.404", "2.32 | 6.05 | (6.919) | 2.593"]}, "host_crystal": {"primitive_cell_Å": ["0.0000 0.0000 -2.9061", "3.8027 -6.5865 0.0000", "-7.6055 0.0000 0.0000"], "supercell_matrix": [[0, 2, 1], [0, 1, -1], [-4, -1, 0]], "nearest_image_Å": 13.2, "means_over_directions_in_r²SCAN": {"optical_permittivity": 4.02, "static_permittivity": 7.75, "mean_longitudinal_optical_phonon_meV": 130}, "masses_of_one_band_and_valley_in_HSE06": {"electron": {"density_of_states": 0.71, "harmonic_mean": 0.47}, "hole": {"density_of_states": 1.0, "harmonic_mean": 0.96}}}, "notes_on_the_results": {"notes_with_values_in_HSE06_unless_they_name_another_method": ["Si_N–Si_N(-1) is never the lowest charge (a negative U), by at least 0.42 eV: 0 and -2 are equal at 4.96 eV from the valence band's edge, though their lowest states and its own aren't all on one kind of site.", "In HSE06 and r²SCAN the carrier moves to other atoms on the way to the conduction band, and the curves follow it. Its first orbital might give a lower barrier.", "In DD-r²SCAN and HISS the carrier changes its orbital on the defect between the minima. The curves keep to one orbital, so barriers beyond that change are less sure."]}, "run_times": ["HSE06 relaxation and search for lower electronic states in our DFT code, 3 runs (168 atoms): 18 to 28 s each on one H100.", "HSE06 in our DFT code: both charges' relaxations, the points of both curves, and the searches for lower electronic states (168 atoms): 158 s on one H100.", "HSE06 relaxation of the perfect supercell, and band edges in the primitive cell, in our DFT code (168 atoms): 27 s on one H200.", "HSE06 electron–phonon couplings with the band edges in our DFT code (168 atoms): 100 s on one H100.", "DD-r²SCAN in our DFT code: both charges' relaxations, the points of both curves, and the searches for lower electronic states (168 atoms): 155 s on one H100.", "DD-r²SCAN relaxation of the perfect supercell, and band edges in the primitive cell, in our DFT code (168 atoms): 17 s on one H200.", "HISS in our DFT code: both charges' relaxations, the points of both curves, and the searches for lower electronic states (168 atoms): 171 s on one H100.", "HISS relaxation of the perfect supercell, and band edges in the primitive cell, in our DFT code (168 atoms): 37 s on one H200.", "r²SCAN in our DFT code: both charges' relaxations, the points of both curves, and the searches for lower electronic states (168 atoms): 586 s on 32 vCPUs (AMD EPYC 9755).", "r²SCAN relaxation of the perfect supercell, and band edges in the primitive cell, in our DFT code (168 atoms): 12 s on 32 vCPUs (AMD EPYC)."]}